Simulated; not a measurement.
{"formula": "BaCaAu4", "space_group": "P6/mmm", "property": "Mössbauer parameters", "of": {"nucleus": "197Au"}, "method": {"name": "r²SCAN", "program": "dft", "known_error": "Those of linear gold(I) were 11 to 38% too small, and those of square-planar gold(III) up to 1.9 mm/s off, most of all where the measured one is near zero."}, "notes": ["Spin–orbit coupling is left out, which can move the gradients at and beside Au. In our tests it moved some heavy elements' by next to nothing, and Bi's in Bi₂Se₃ by over half.", "The line was fitted to shifts from −1.47 to +2.45 mm/s, so one outside that range may be further off."], "structure": {"cell": {"a": 4.766, "c": 7.752}, "sites": [["Ba", "1a", 0, 0, 0], ["Ca", "1b", 0, 0, 0.5], ["Au", "4h", "1/3", "2/3", 0.2915]], "relaxed_in": "r²SCAN", "starting_structure": "a calculated one from the Alexandria database"}, "values": {"sites": {"Au": {"isomer_shift_mm_per_s": null, "quadrupole_splitting_mm_per_s": 2.45, "Vzz_1e21_V_per_m2": 23.1, "asymmetry": 0, "Vzz_axis": "along c"}}}, "ground_state": {"method": "r²SCAN", "program": "dft", "energy_above_hull_meV_per_atom": 0, "magnetic_order": "none"}, "notes_on_the_results": {"notes": ["The parameters are for atoms at rest. Velocities are for the γ ray of 77.3 keV. The splitting has the sign of eQVzz, for the ground level's tabulated quadrupole moment Q of +547 mb (Stone, IAEA, INDC(NDS)-0833, 2021).", "At Au the isomer shift comes out as +4.79 mm/s.", "By Löwdin's projections in the DFT code, Au's d orbitals hold 9.75 electrons, and dxy + dx²−y² − (dxz + dyz)/2 − dz² is −0.02, with z along the axis of Vzz. These counts move charge from anions to cations, so they compare only between sites with like neighbours, and to about 0.03 electron. A positive imbalance makes Vzz more positive, but uneven p orbitals, which aren't counted, often outweigh it.", "The isomer shift is against a source in Pt, from the density at the nucleus by a straight line that is fitted to the measured shifts of 12 sites. It misses those by nearly a fifth of their range, so the shift isn't given as a value."]}, "run_times": {"this_property": ["r²SCAN single point with electric field gradients (6 atoms, 3,179 k-points): 43 s on 4 vCPUs (Intel Xeon).", "r²SCAN single point with electric field gradients on a coarser k-mesh as a check (6 atoms, 1,568 k-points): 24 s on 4 vCPUs (Intel Xeon).", "r²SCAN single point (6 atoms, 847 k-points): 14 s on 4 vCPUs (AMD EPYC).", "Together these used 5.4 vCPU-minutes."]}}